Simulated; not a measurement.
{"formula": "NaCaBiO3", "space_group": "C2/c", "property": "relaxed structure and formation energy", "method": {"name": "r²SCAN", "program": "dft", "known_error": "On oxides and halides in our tests, it missed measured formation enthalpies by 0.07 eV per atom and volumes by 1% on average. Its competing phases and elements may have used any of our builds. Put on one zero, their energies agreed within 0.13 meV per atom in nine of ten, but about one magnetic run in fifty ended in another state."}, "notes": ["A learned potential took the relaxation's first steps, and DFT finished it. No distortion of lower symmetry was looked for, except any that an order of spins or orbitals brings, so the crystal may be unstable against one.", "The values with spin–orbit coupling rest on a further run, with no atom moved. All the others leave it out. In our tests on four compounds of Pb, formation energies lay 0.12 eV per atom below measured enthalpies on average without the coupling, and 0.03 below with it.", "The hull is built from a list of measured and predicted phases of these elements, in the same method. Most of those were relaxed by a learned potential and then loosely by DFT, which in a few left the potential's cell as it was.", "Without spin–orbit coupling, which lowers free atoms of Tl, Pb, Bi and Po, the cohesive energy is too high.", "A label such as O1 counts that element's sites, in the structure's order.", "The formation energy is relative to bcc Na, fcc Ca, rhombohedral Bi and O₂ molecules.", "Our list of phases has no other structure of this formula, so none was compared.", "With spin–orbit coupling a gap in r²SCAN is usually too narrow, so it needn't be nearer the real one than the gap without."], "values": {"formation_energy_eV_per_atom": -2.02, "energy_above_hull_meV_per_atom": 39, "cohesive_energy_eV_per_atom": 4.35, "band_gap_eV": 2.56, "gap_is_direct": true, "least_direct_gap_eV": 2.56, "density_g_per_cm3": 6.18, "volume_Å3_per_atom": 14.33, "magnetic_order": "none", "formation_energy_with_spin_orbit_eV_per_atom": -1.943, "band_gap_with_spin_orbit_eV": 1.84, "least_direct_gap_with_spin_orbit_eV": 1.84, "dimensions_of_bonding": 3, "is_polar": false, "nearest_neighbours_Å": {"Ca–O": 2.36, "Bi–O": 2.38, "Na–O": 2.44}, "neighbours": {"Na": "6 O (2 at 2.44, 2 at 2.47 and 2 at 2.55 Å) [NaO₆ octahedron, angles 87 to 94°]", "Ca": "6 O (2 at 2.36, 2 at 2.37 and 2 at 2.47 Å) [CaO₆ octahedron, angles 87 to 96°]", "Bi": "6 O (2 at 2.38, 2 at 2.39 and 2 at 2.46 Å) [BiO₆ octahedron, angles 85 to 93°]", "O1": "2 Bi at 2.38 Å, 2 Na at 2.44 Å and 2 Ca at 2.47 Å", "O2": "2 Ca at 2.36 and 2.37 Å, 2 Bi at 2.39 and 2.46 Å and 2 Na at 2.47 and 2.55 Å"}, "shortest_distances_of_other_pairs_Å": {"Na–Ca": 3.31, "Na–Na": 3.41, "Ca–Bi": 3.41, "Na–Bi": 3.41, "Ca–Ca": 3.41, "Bi–Bi": 3.49}, "lowest_mixture_of_other_formulas": [{"formula": "NaBiO2", "space_group": "C2/c", "share_of_atoms": 0.667, "formation_energy_eV_per_atom": -1.479, "structure_is_from": "the Materials Project"}, {"formula": "CaO", "space_group": "Fm-3m", "share_of_atoms": 0.333, "formation_energy_eV_per_atom": -3.219, "structure_is_from": "the Materials Project"}], "energy_above_that_mixture_meV_per_atom": 39}, "structure": {"cell": {"a": 6.004, "b": 10.223, "c": 5.993, "beta": 110.71}, "sites": [["Na", "4e", 0, 0.5792, 0.25], ["Ca", "4e", 0, 0.2552, 0.25], ["Bi", "4e", 0, 0.9126, 0.25], ["O", "4c", 0.25, 0.25, 0], ["O", "8f", 0.2348, 0.0901, 0.5008]], "relaxed_in": "r²SCAN", "before_relaxation": {"source": "a calculated one, made by putting other elements into a structure from the Materials Project or the Crystallography Open Database and relaxing it with the learned potential PET-OMat", "space_group": "C2/c", "cell": {"a": 6.093, "b": 10.314, "c": 6.064, "beta": 111.05}, "sites": [["Na", "4e", 0, 0.5792, 0.25], ["Ca", "4e", 0, 0.255, 0.25], ["Bi", "4e", 0, 0.9127, 0.25], ["O", "4c", 0.25, 0.25, 0], ["O", "8f", 0.2319, 0.0904, 0.5027]]}}, "notes_on_the_results": {"notes": ["Through its 6 O, Na shares edges with 2 Na, 5 Ca and 5 Bi, and corners with 2 Na (Na–O–Na 180°), 2 Ca and 2 Bi. Through its 6 O, Ca shares edges with 5 Na, 2 Ca and 5 Bi, and corners with 2 Na, 2 Ca (Ca–O–Ca 180°) and 2 Bi. Through its 6 O, Bi shares edges with 5 Na, 5 Ca and 2 Bi, and corners with 2 Na, 2 Ca and 2 Bi (Bi–O–Bi 180°).", "No moments survive from a start with parallel spins.", "The band gap is direct, at the zone-boundary point k = (0, 1, 0). The valence bands are as high at Γ, to within 0.01 eV. Here k is in the reciprocal axes of the conventional cell.", "Without spin–orbit coupling, a wide gap in r²SCAN of an oxide of Bi is typically within about 10% of the measured edge of absorption."]}, "run_times": {"relaxation_and_ground_state": ["The learned potential PET-MAD, first guess at the structure, which DFT may not use (12 atoms): 10 s on 4 vCPUs (Intel Xeon).", "r²SCAN single point, 3 runs (12 atoms): from 7 s (32 k-points) to 21 s (63 k-points, spin-polarised) on 4 vCPUs, summing to 40 s.", "r²SCAN relaxation (12 atoms, 63 k-points, 4 steps): 7 s on 4 vCPUs (AMD EPYC 9R45).", "r²SCAN single point with band energies, 2 runs (12 atoms, 63 k-points): 9 s (bands at 10 k-points) and 40 s (bands at 114 k-points) on 4 vCPUs (Intel Xeon).", "r²SCAN+SOC single point with band energies (12 atoms, 32 k-points, bands at 10 k-points): 25 s on 4 vCPUs (Intel Xeon Platinum 8488C).", "r²SCAN+SOC single point with band energies (12 atoms, 32 k-points, with a search for the band edges over many further k-points): 12 s on 16 vCPUs (AMD EPYC).", "Together these used 12 vCPU-minutes."]}}